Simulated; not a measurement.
{"series": "Ti in place of the oxide's cation, in a stack of monoclinic HfO₂(010) between TiN(001) electrodes with 7.5 more O per nm², by its depth", "what_changes": "its depth", "about": "These values are gathered from the members' own records, and the series may have further members that aren't given here. A pair of members is compared in the methods that have both. The methods disagree on it if two put it in opposite orders, each by more than any stated margin, and it's otherwise too close to tell if one is within that margin. Signs are counted likewise. A percentage is null where the mean size is within the margin. Agreement between methods doesn't show that they're right.", "quantities": [{"quantity": "the formation energy at the electrode's Fermi level, with atoms from their elements, in eV", "methods_and_checks": ["Plane-wave PAW DFT, with waves that fade out about a cutoff of 510 eV and end at 561, a shifted 2×2×1 k-mesh and 0.2 eV of Gaussian smearing, extrapolated to none. The meta-GGA r²SCAN relaxed all the atoms, and so did the screened hybrid HSE06 for a defect that was put over 3.5 Å into the oxide. The other values, with the meta-GGA LAK's and the GGA PBEsol's, are single points on r²SCAN's structures. Each functional's last run had a search for lower electronic states, and a free spin unless a note says otherwise. A hybrid gives the oxide the widest gap of these, and is the least suited to the metal. Against 10 measured barriers for electrons, in stacks with stoichiometric interfaces, HSE06 was 1.34 eV off on average (42% of their size), mostly too low. That failed our check, as it did no better between like cases than predicting no change. Against 8 measured barriers for electrons, in stacks with oxidised interfaces, HSE06 was 0.80 eV off on average (25% of their size), mostly too low. That failed our check, as it did no better between like cases than predicting no change. A defect's shift of the barrier had the measured sign in 9 of 9 cases in HSE06, as a median over sites, though 7 of those medians were under 0.1 eV. No formation energy or size of a shift was checked. The cell is neutral, so any charge on the defect comes from the electrodes, whose Fermi level sets it. Every value is for this cell's 9.4 × 10¹³ defects per cm², with no correction to a lone defect. Inside the oxide that density favours smaller charges, lowers a positive defect's levels and raises a negative one's. No value has vibrations or temperature."], "members": [{"member": "2.9 Å from the electrode's outer plane at interface 1, where Hf130 had seven O", "note": "In HSE06 the spins of far atoms differ from the clean stack's, which adds noise to that energy.", "HSE06": 1.18, "LAK": 1.14, "r²SCAN": 1.27, "PBEsol": 1.19}, {"member": "10.7 Å from the electrode's outer plane at interface 2, in the monoclinic HfO₂, where Hf206 had seven O", "note": "Its charge state is 0 in HSE06, LAK and r²SCAN.", "HSE06": 1.75, "LAK": 1.61, "r²SCAN": 1.78}], "agreement": {"margin": 0.05, "all methods": {"on_each_member's_sign": {"agree": 2, "disagree": 0}, "on_each_pair's_order": {"agree": 1, "disagree": 0}}, "LAK against HSE06": {"on_each_member's_sign": {"agree": 2, "disagree": 0}, "on_each_pair's_order": {"agree": 1, "disagree": 0}, "mean_difference": -0.09, "mean_absolute_difference_as_percent_of_the_mean_size": 6.1, "mean_absolute_difference_in_changes_between_members_as_percent_of_their_mean_size": 17.5}, "r²SCAN against HSE06": {"on_each_member's_sign": {"agree": 2, "disagree": 0}, "on_each_pair's_order": {"agree": 1, "disagree": 0}, "mean_difference": 0.06, "mean_absolute_difference_as_percent_of_the_mean_size": 4.1, "mean_absolute_difference_in_changes_between_members_as_percent_of_their_mean_size": 10.5}}}]}